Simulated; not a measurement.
{"formula": "RbHoO2", "space_group": "R-3m", "property": "lattice thermal conductivity", "of": {"temperature_K": 600}, "method": {"name": "the phonons' Boltzmann equation with three-phonon, four-phonon and isotope scattering, and wave-like tunnelling between branches, on forces from r²SCAN", "program": "Our DFT code, phono3py 4.13 and FourPhonon 1.3, with our own scripts for the force constants", "known_error": "In our test of r²SCAN near 300 K on 7 crystals with such strongly damped phonons, it was typically a factor of 1.4 from the measured value, and mostly too low."}, "notes": ["The conductivity is a mean over directions, for the perfect lattice as it is at 0 K, whether or not that survives to this temperature.", "The force constants were fitted to the forces in 108 randomly displaced supercells, with Born charges found by perturbation theory in our DFT code with r²SCAN.", "The strongest bonds set the cubic forces' share, which says little of a loosely held atom.", "The carriers' medians are weighted by the heat that each mode carries, and that of the free path needn't be the product of the other two. These medians follow whichever modes still carry the heat, so more scattering can raise them.", "The carriers' speed along a direction is only its part that way, and the figures that name no direction are of the mean.", "Branches are counted from the lowest at each wavevector.", "The phonons' mesh has 3,969 wavevectors, and a listed mode's share of the heat is that of all its equivalent wavevectors together. The modes nearest Γ also stand for the longer waves that the mesh misses, so their shares, and those of the lowest frequencies, depend on the mesh. The four-phonon rates are sampled at random, so the lifetime and share of a mode that is scattered mostly that way can be far off.", "Tunnelling between branches is in the conductivity, and is left out of the shares of the heat and of the medians.", "The 4f levels of Ho, which scatter phonons and hold heat in a real crystal, are left out.", "Wavevectors q are in the reciprocal axes of the conventional cell.", "Our tests of these vibrations against measurement had no crystal with a partly filled 4f shell in the core.", "The remaining notes are on the crystal's structure and ground state.", "Ho is calculated as trivalent, with its 4f electrons held in the core, so their moment and levels are left out. Its PAW file is pslibrary's, regenerated with an added f projector that was set by agreement with VASP.", "The gap in r²SCAN is usually too narrow, but the 4f levels that are left out, above all Pr's and Tb's, can really lie inside a wide gap, and make the real one narrower still."], "caution": "Some of these results are doubtful; see the notes after them.", "structure": {"cell": {"a": 3.456, "c": 19.498}, "sites": [["Rb", "3a", 0, 0, 0], ["Ho", "3b", 0, 0, 0.5], ["O", "6c", 0, 0, 0.225]], "relaxed_in": "r²SCAN", "starting_structure": "a measured one from the Crystallography Open Database"}, "values": {"conductivity_W_per_m_K": 3.8, "conductivity_by_axis_W_per_m_K": {"a": 4.6, "b": 4.6, "c": 2.2}, "isotopically_pure_conductivity_W_per_m_K": 3.8, "conductivity_in_100_nm_grains_W_per_m_K": 3.2, "conductivity_by_axis_within_one_100_nm_grain_W_per_m_K": {"a": 3.9, "b": 3.9, "c": 1.8}, "frequency_below_which_heat_is_carried_in_100_nm_grains_cm-1": {"50%": 91, "90%": 177}, "percent_of_heat_by_the_lowest_three_branches_in_100_nm_grains": 53, "lattice_thermal_diffusivity_mm2_per_s": 1.6, "isochoric_heat_capacity_MJ_per_m3_K": 2.38, "heat_carriers": {"median_free_path_nm": 8.6, "median_speed_km_per_s": 2.5, "median_lifetime_ps": 3.6, "percent_of_heat_capacity_that_carries_half_the_heat": 3.2}, "heat_carriers_along_the_best_direction": {"median_speed_km_per_s": 1.9, "median_lifetime_ps": 3.4, "percent_of_heat_capacity_that_carries_half_the_heat": 2.4}, "heat_carriers_along_the_worst_direction": {"median_speed_km_per_s": 1.7, "median_lifetime_ps": 5.2, "percent_of_heat_capacity_that_carries_half_the_heat": 0.73}, "frequency_below_which_heat_is_carried_cm-1": {"50%": 83, "90%": 165}, "percent_of_heat_by_frequency_cm-1": {"0 to 50": 27, "50 to 100": 36, "100 to 150": 24, "150 to 200": 6, "200 to 250": 0, "250 to 300": 2, "300 to 350": 2, "over 350": 3}, "percent_of_heat_by_branch": {"1": 16, "2": 21, "3": 21, "4": 11, "5": 17, "6": 7, "7 to 12": 7}, "modes_that_carry_the_most_heat": [{"branch": 3, "at": "q = (1/21, 0, 0)", "equivalent_wavevectors": 6, "frequency_cm-1": 29, "speed_km_per_s": 5.3, "lifetime_ps": 31, "percent_of_heat": 4.1}, {"branch": 2, "at": "q = (1/21, 0, 0)", "equivalent_wavevectors": 6, "frequency_cm-1": 17, "speed_km_per_s": 3.2, "lifetime_ps": 51, "percent_of_heat": 2.4}, {"branch": 1, "at": "q = (1/21, 0, 1/3)", "equivalent_wavevectors": 6, "frequency_cm-1": 20, "speed_km_per_s": 2.7, "lifetime_ps": 62, "percent_of_heat": 2.0}, {"branch": 2, "at": "q = (1/21, 0, 1/3)", "equivalent_wavevectors": 6, "frequency_cm-1": 24, "speed_km_per_s": 3.1, "lifetime_ps": 28, "percent_of_heat": 1.2}, {"branch": 3, "at": "q = (0, 1/21, 1/3)", "equivalent_wavevectors": 6, "frequency_cm-1": 35, "speed_km_per_s": 4.4, "lifetime_ps": 13, "percent_of_heat": 1.1}, {"branch": 2, "at": "q = (0, 1/21, 1/3)", "equivalent_wavevectors": 6, "frequency_cm-1": 24, "speed_km_per_s": 3.1, "lifetime_ps": 27, "percent_of_heat": 1.1}, {"branch": 3, "at": "q = (1/21, 1/21, 1/3)", "equivalent_wavevectors": 12, "frequency_cm-1": 52, "speed_km_per_s": 4.6, "lifetime_ps": 6.0, "percent_of_heat": 0.9}, {"branch": 3, "at": "q = (1/21, 1/21, 0)", "equivalent_wavevectors": 6, "frequency_cm-1": 48, "speed_km_per_s": 4.8, "lifetime_ps": 9.7, "percent_of_heat": 0.8}], "heat_capacity_weighted_anharmonic_linewidth_percent_of_frequency": 4.2, "cubic_forces_at_classical_thermal_displacements_percent_of_harmonic": 26, "four_phonon_percent_of_heat_carrying_phonons_scattering": 21, "tunnelling_percent_of_conductivity": 6}, "ground_state": {"method": "r²SCAN", "program": "our DFT code", "energy_above_hull_meV_per_atom": 0, "magnetic_order_without_4f_moments": "none"}, "notes_on_the_results": {"notes": ["The conductivity would be 37% higher without four-phonon scattering, and 5% lower in the relaxation-time approximation.", "Our own correction for the longest sound waves, which phono3py's mesh samples poorly, gives 6% of the conductivity.", "The grains' walls are taken to scatter every phonon. The conductivity in grains includes 0.23 W/(m K) of tunnelling, which was calculated again with the walls' scattering added to the modes' widths. The values by axis within one grain include tunnelling.", "Tunnelling isn't calculated again for the mean values without four-phonon scattering and with one isotope of each element, but is held at 0.23 W/(m K).", "By the fitted force constants, the lowest optical mode at Γ is 70 cm⁻¹, moving the atoms mostly perpendicular to c, with 69% of its kinetic energy on Rb and 29% on Ho; and the lowest mode of the waves that double the cell, at q = (0, 0, 3/2), is 42 cm⁻¹, moving the atoms mostly perpendicular to c, with 88% of its kinetic energy on Ho and 12% on O. A mode can be low because its atoms are heavy, so these shares needn't show which atom is held most loosely.", "At 600 K its phonons are strongly damped. Heat then also shifts their frequencies, which is left out, and can change the value by a third or more.", "A separate calculation of its harmonic spectrum, by frozen waves, found no imaginary mode at its own wavevectors."]}, "run_times": {"this_property": ["Drawing of randomly displaced supercells: 1 s on 4 vCPUs (AMD EPYC).", "Our DFT code, r²SCAN single point, 110 runs: from 6 s (20 atoms, 2×2×2 k-mesh) to 25 s (32 atoms, 12 k-points) on 4 vCPUs, summing to 22 min.", "Our DFT code, r²SCAN single point, 2 runs (32 atoms, 18 k-points): 11 s each on 16 vCPUs (AMD EPYC).", "Our DFT code, r²SCAN DFPT permittivity and Born charges with their ground state (4 atoms, 196 k-points, 256-point k-mesh for the field's response in a reduced basis, 672-point k-mesh for the sum of the electric susceptibility): 86 s on 4 vCPUs (AMD EPYC).", "phono3py and FourPhonon, phonon Boltzmann transport with three-phonon scattering and randomly sampled four-phonon processes, after a fit of force constants to given forces (4 atoms, 3,969 three-phonon q-points): 3.2 min on 16 vCPUs (AMD EPYC).", "Together these used 2.5 vCPU-hours."]}}